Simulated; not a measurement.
{"formula": "Cs2PbCl6", "space_group": "Fm-3m", "property": "relaxed structure and formation energy", "method": {"name": "r²SCAN+rVV10", "program": "dft", "known_error": "On compounds with a large volume per atom in our tests, it missed measured formation enthalpies by 0.06 eV per atom and volumes by 1.7% on average. Its competing phases and elements may have used one too. Put on one zero, their energies agreed within 0.13 meV per atom in nine of ten, but about one magnetic run in fifty ended in another state."}, "notes": ["A learned potential took the relaxation's first steps, and DFT finished it. No distortion of lower symmetry was looked for, except any that an order of spins or orbitals brings, so the crystal may be unstable against one.", "The values with spin–orbit coupling rest on a further run, with no atom moved. All the others leave it out. In our tests on four compounds of Pb, formation energies lay 0.12 eV per atom below measured enthalpies on average without the coupling, and 0.03 below with it.", "The hull is built from a list of measured and predicted phases of these elements, in the same method. Most of those were relaxed by a learned potential and then loosely by DFT, which in a few left the potential's cell as it was.", "Without spin–orbit coupling, which lowers free atoms of Tl, Pb, Bi and Po, the cohesive energy is too high.", "The formation energy is relative to bcc Cs, fcc Pb and Cl₂ molecules.", "Our list of phases has no other structure of this formula, so none was compared.", "The gap of a halide in r²SCAN+rVV10 is typically 25 to 35% too narrow, by our tests."], "structure": {"cell": {"a": 10.363}, "sites": [["Cs", "8c", 0.25, 0.25, 0.25], ["Pb", "4a", 0, 0, 0], ["Cl", "24e", 0.2454, 0, 0]], "relaxed_in": "r²SCAN+rVV10", "before_relaxation": {"source": "a measured one from the Crystallography Open Database", "space_group": "Fm-3m", "cell": {"a": 10.415}, "sites": [["Cs", "8c", 0.25, 0.25, 0.25], ["Pb", "4a", 0, 0, 0], ["Cl", "24e", 0.24, 0, 0]]}}, "values": {"formation_energy_eV_per_atom": -1.689, "energy_above_hull_meV_per_atom": 0, "cohesive_energy_eV_per_atom": 3.08, "band_gap_eV": 1.59, "gap_is_direct": true, "least_direct_gap_eV": 1.59, "density_g_per_cm3": 4.09, "volume_Å3_per_atom": 30.92, "magnetic_order": "none", "formation_energy_with_spin_orbit_eV_per_atom": -1.665, "band_gap_with_spin_orbit_eV": 1.6, "least_direct_gap_with_spin_orbit_eV": 1.6, "dimensions_of_bonding": 3, "is_polar": false, "nearest_neighbours_Å": {"Pb–Cl": 2.54, "Cs–Cl": 3.66}, "neighbours": {"Cs": "12 Cl at 3.66 Å [CsCl₁₂ cuboctahedron]", "Pb": "6 Cl at 2.54 Å [PbCl₆ octahedron]", "Cl": "1 Pb at 2.54 Å and 4 Cs at 3.66 Å"}, "lowest_mixture_of_other_formulas": [{"formula": "Cs3Pb2Cl9", "space_group": "P-3m1", "share_of_atoms": 0.778, "formation_energy_eV_per_atom": -1.705, "structure_is_from": "Alexandria"}, {"formula": "CsCl3", "space_group": "Pnma", "share_of_atoms": 0.222, "formation_energy_eV_per_atom": -1.332, "structure_is_by_analogy": true}], "energy_above_that_mixture_meV_per_atom": -67}, "measured": ["Measured at an unlisted temperature: a = 10.415 Å (Naturwissenschaften 21, 704, 1933; COD 1010403). Cells that old were often given in kX units, and so may be 0.2% too short. The relaxed volume is 1.5% smaller. In the measured cell, the relaxed fractional coordinates put every atom within 0.06 Å of its measured place.", "Measured: volume 31.38 Å³/atom (diffraction).", "Measured: volume 31.57 Å³/atom (diffraction).", "Measured: volume 31.39 Å³/atom (diffraction)."], "notes_on_the_results": {"notes": ["The relaxed crystal is itself among the listed phases, one from the Materials Project, and the Materials Project or the COD lists a sample in its space group.", "No moments survive from a start with parallel spins.", "The band gap is direct, at Γ."]}, "run_times": {"relaxation_and_ground_state": ["r²SCAN+rVV10 single point, 3 runs (9 atoms): from 6 s (3×3×3 k-mesh) to 7 s (5×5×5 k-mesh) on 4 vCPUs (AMD EPYC), summing to 20 s.", "r²SCAN+rVV10 relaxation (9 atoms, 3×3×3 k-mesh, 7 steps): 10 s on 4 vCPUs (AMD EPYC).", "r²SCAN+rVV10 single point with band energies, 2 runs (9 atoms, 4×4×4 k-mesh): 7 s (bands at 2 k-points) and 8 s (bands at 20 k-points) on 4 vCPUs (AMD EPYC).", "r²SCAN+rVV10+SOC single point with band energies (9 atoms, 3×3×3 k-mesh, bands at 7 k-points): 6 s on 16 vCPUs (AMD EPYC).", "Together these used 4.6 vCPU-minutes."]}}